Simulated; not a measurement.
{"formula": "TaNb14Zn", "space_group": "P4/mmm", "property": "orbital make-up of the electronic states", "method": {"name": "r²SCAN, with Löwdin's projections of the states", "program": "our DFT code", "known_error": "In our tests on 61 crystals, our DFT code and VASP agreed within 0.05 eV on a centre and 1 point on a share nine times in ten, but another choice of orbitals often changes a share by 10 to 60% of itself, and typically moves a centre by 0.1 eV, or by 0.3 for an early metal's d and 0.7 for a metal's p."}, "notes": ["Our DFT code projects the states on free atoms' orbitals, made orthogonal by Löwdin's method, and our own script averages over energy, so counts and shares are approximate.", "A shell's centre is the mean energy of the middle 80% of its filled states, over all its element's atoms, and its marks are the means around their 10% and 90% points. Its count includes its share of the bonds, so a formally empty shell has one too.", "In our tests against measurement (in arXiv:1505.05245 and arXiv:2007.11150), r²SCAN put the d states of Zn and Cd 1.6 to 3.2 eV too high.", "Energies are from the Fermi level, and states are counted down to −17 eV. A shell may have gaps between its marks, so its centre is a mean and needn't be a level. Weight in a distant band can pull a mark far out, and the centre too.", "Densities of states are of both spins, and are converged to about 5%, except beside narrow peaks and in dips. Those at the Fermi level are averaged over about 0.1 eV, so beside a steep edge they take in its tail.", "The rest of the states lies in shells that aren't named, such as most elements' outer s, or in no orbital, as between the atoms. Most metals' empty p shells aren't projected on, so their neighbours' counts and shares take in part of that weight.", "These states are calculated without spin–orbit coupling, which would split Ta 5d."], "structure": {"cell": {"a": 6.585, "c": 6.583}, "sites": [["Ta", "1a", 0, 0, 0], ["Nb", "1b", 0, 0, 0.5], ["Nb", "1d", 0.5, 0.5, 0.5], ["Nb", "2e", 0, 0.5, 0.5], ["Nb", "2f", 0, 0.5, 0], ["Nb", "8r", 0.2475, 0.2475, 0.2533], ["Zn", "1c", 0.5, 0.5, 0]], "relaxed_in": "r²SCAN", "starting_structure": "a calculated one from the Alexandria database"}, "values": {"filled_shells": {"Ta 5d": {"electrons_per_atom": 3.9, "centre_eV": -1.79, "lower_mark_eV": -3.4, "upper_mark_eV": -0.4}, "Nb 4d": {"electrons_per_atom": 4.3, "centre_eV": -1.76, "lower_mark_eV": -3.4, "upper_mark_eV": -0.4}, "Zn 3d": {"electrons_per_atom": 9.9, "centre_eV": -7.15, "lower_mark_eV": -7.2, "upper_mark_eV": -7.1}}, "states_at_the_fermi_level_per_eV_per_atom": 1.11, "mean_states_per_eV_per_atom_in_ranges_from_the_fermi_level": {"−1.5 to 0 eV": 1.31, "−0.3 to 0 eV": 1.14, "0 to 0.3 eV": 1.06, "0 to 1.5 eV": 0.72}, "shares_at_the_fermi_level_percent": {"Nb 4d": 82, "Ta 5d": 5, "the rest": 14}, "states_at_the_fermi_level_per_eV_per_atom_of_its_element": {"Ta 5d": 0.81, "Nb 4d": 1.03, "Zn 3d": 0.037}}, "ground_state": {"method": "r²SCAN", "program": "our DFT code", "energy_above_hull_meV_per_atom": 26, "magnetic_order": "none"}, "notes_on_the_results": {"notes": ["Within 1.5 eV of the Fermi level the density of states, per eV and atom and averaged over about 0.1 eV, is highest (1.62) at the lower end of that range. Within 1.5 eV of the Fermi level it is lowest (0.46) at the upper end of that range."]}, "run_times": {"this_property": ["Our DFT code, r²SCAN single point with density of states (16 atoms, 6×6×6 k-mesh, 10×10×10 k-mesh for the density of states): 50 s on 16 vCPUs (Intel Xeon)."]}}